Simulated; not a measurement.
{"formula": "PaS2Br2", "space_group": "C2/m", "property": "relaxed structure and formation energy", "method": {"name": "r²SCAN+rVV10", "program": "dft", "known_error": "On compounds of Pa to Cm in our tests, with or without rVV10, it missed over 50 measured formation enthalpies by 0.07 to 0.08 eV per atom and 147 volumes by 2.2% on average. Its competing phases and elements may have used any of our builds. Put on one zero, their energies agreed within 0.13 meV per atom in nine of ten, but about one magnetic run in fifty ended in another state."}, "notes": ["The values with spin–orbit coupling rest on a further run, with no atom moved and the spins started along c. All the others leave it out. With Pa to Cm we haven't tested the coupling's effect on the formation energy against measurement, and it can differ much between functionals and between programs.", "The hull is built from a list of measured and predicted phases of these elements, in the same method. Most of those were relaxed by a learned potential and then loosely by DFT, which in a few left the potential's cell as it was.", "In our tests the cohesive energies of Th to Cm missed by up to 1 eV per atom.", "A label such as S1 counts that element's sites, in the structure's order.", "Our list of phases has no other structure of this formula, so none was compared.", "Few compounds of Pa have been made, so a missing competing phase is likelier than usual.", "A partly filled 5f shell has several states in r²SCAN, and a calculation can end in one that is up to 0.1 eV per atom above the lowest, with another gap and another ranking of the magnetic orders.", "The moments on protactinium are the spins alone, without the orbital moment, which opposes the spin and is usually as large or larger. The real moments on protactinium, and their order, may be quite different, or they may vanish.", "Protactinium has no stable isotope, so this crystal is radioactive.", "Its two gaps alone don't show whether spin–orbit coupling has inverted the bands.", "r²SCAN+rVV10 can choose the wrong magnetic order, or give one to a crystal that really has none."], "caution": "Some of these results are doubtful; see the notes after them.", "structure": {"cell": {"a": 7.079, "b": 12.754, "c": 7.062, "beta": 111.53}, "sites": [["Pa", "4g", 0, 0.1406, 0], ["S", "4i", 0.1432, 0, 0.3204], ["S", "4i", 0.3191, 0, 0.1416], ["Br", "8j", 0.2648, 0.3009, 0.2519]], "relaxed_in": "r²SCAN+rVV10", "before_relaxation": {"source": "a calculated one from the Alexandria database", "space_group": "C2/m", "cell": {"a": 7.25, "b": 12.684, "c": 7.585, "beta": 100.74}, "sites": [["Pa", "4g", 0, 0.1429, 0], ["S", "4i", 0.0819, 0, 0.2791], ["S", "4i", 0.2834, 0, 0.1176], ["Br", "8j", 0.2262, 0.2983, 0.228]]}}, "values": {"formation_energy_eV_per_atom": -1.435, "energy_above_hull_meV_per_atom": 61, "cohesive_energy_eV_per_atom": 4.63, "band_gap_eV": 0.24, "gap_is_direct": true, "least_direct_gap_eV": 0.24, "density_g_per_cm3": 5.1, "volume_Å3_per_atom": 29.65, "magnetic_order": "ferromagnetic", "kind_of_order_is_decided_in_this_method": false, "net_moment_μB_per_formula_unit": 1.0, "formation_energy_with_spin_orbit_eV_per_atom": -1.432, "band_gap_with_spin_orbit_eV": 0.16, "dimensions_of_bonding": 2, "is_polar": false, "nearest_neighbours_Å": {"S–S": 2.07, "Pa–S": 2.77, "Pa–Br": 2.9}, "neighbours": {"Pa": "4 S at 2.77 Å and 4 Br (2 at 2.90 and 2 at 2.94 Å)", "S1": "1 S at 2.07 Å and 2 Pa at 2.77 Å", "S2": "1 S at 2.07 Å and 2 Pa at 2.77 Å", "Br": "2 Pa at 2.90 and 2.94 Å (101° apart)"}, "shortest_distances_of_other_pairs_Å": {"Pa–Pa": 3.59}, "lowest_mixture_of_other_formulas": [{"formula": "PaBr5", "space_group": "P2_1/c", "share_of_atoms": 0.48, "formation_energy_eV_per_atom": -1.562, "structure_is_from": "the Materials Project"}, {"formula": "Pa2S5", "space_group": "C2/c", "share_of_atoms": 0.42, "formation_energy_eV_per_atom": -1.776, "structure_is_from": "Alexandria"}, {"formula": "S", "share_of_atoms": 0.1}], "energy_above_that_mixture_meV_per_atom": 61}, "notes_on_the_results": {"notes": ["DFT reaches this structure both by itself and after a learned potential has taken the relaxation's first steps. No distortion of lower symmetry was looked for, except any that an order of spins or orbitals brings, so the crystal may be unstable against one.", "The crystal's relaxation moved far from the starting structure.", "Through its 4 S and 4 Br, Pa shares a face with 1 Pa, and edges with 2 Pa.", "The strongest bonds, judged by their lengths, form layers, and the shortest contact between those is S–S at 3.79 Å.", "The formation energy is relative to tetragonal Pa, orthorhombic S₈ and solid Br₂.", "The magnetic order is undecided, since the lowest states are too close to rank with confidence.", "The gap depends on the order: in r²SCAN+rVV10 and on the same k-points, another state, with opposed spins and no net moment, has a gap that is 0.18 eV wider.", "A distortion to a lower symmetry strains the crystal by up to 0.4% and shifts atoms by up to 0.03 Å, which is averaged out in the structure that is given. Before that averaging, Pa has 4 S (1 at 2.74, 1 at 2.75 and 2 at 2.79 Å).", "The band gap is direct, at the zone-boundary point k = (0.5, 0.5, −0.5). Both edges of the gap belong to the majority spin. The valence bands are as high at the zone-boundary point k = (0.5, 0.5, 0), to within 0.01 eV. r²SCAN puts the filled 5f levels of protactinium too high and the empty ones too low, so the real gap may be much wider than r²SCAN's, as it was by 1.5 to 2 eV in our tests of three dioxides. Here k is in the reciprocal axes of the conventional cell."]}, "run_times": {"relaxation_and_ground_state": ["The learned potential PET-MAD, first guess at the structure, which DFT may not use (10 atoms): 20 s on 4 vCPUs (AMD EPYC).", "r²SCAN+rVV10 single point, 2 runs (10 atoms, spin-polarised): 1.9 min (30 k-points) and 2.3 min (36 k-points) on 4 vCPUs (Intel Xeon).", "r²SCAN+rVV10 single point, 10 runs (spin-polarised, light settings): from 24 s (10 atoms, 120 k-points) to 71 s (20 atoms, 60 k-points) on 16 vCPUs (Intel Xeon), summing to 6.9 min.", "r²SCAN+rVV10 relaxation, 3 runs (10 atoms, spin-polarised): from 52 s (60 k-points, 2 steps) to 7.0 min (135 k-points, 12 steps) on 16 vCPUs (Intel Xeon), summing to 9.9 min.", "r²SCAN+rVV10 relaxation, 4 runs (spin-polarised): from 18 s (10 atoms, 45 k-points, 8 steps) to 2.0 min (20 atoms, 75 k-points, 4 steps) on 16 vCPUs (Intel Xeon), summing to 4.5 min.", "r²SCAN+rVV10 single point (10 atoms, 5×5×5 k-mesh, light settings): 16 s on 4 vCPUs (Intel Xeon).", "r²SCAN+rVV10 single point, 17 runs (spin-polarised): from 7 s (10 atoms, 5×5×5 k-mesh, light settings) to 57 s (20 atoms, 90 k-points, light settings) on 16 vCPUs, summing to 6.7 min.", "r²SCAN+rVV10 single point with band energies, 3 runs (10 atoms, spin-polarised): from 14 s (48 k-points, bands at 17 k-points) to 45 s (150 k-points, bands at 259 k-points) on 16 vCPUs (Intel Xeon), summing to 93 s.", "r²SCAN+rVV10+SOC single point with band energies, 2 runs (10 atoms, 48 k-points): 25 s (with a search for the band edges over many further k-points) and 32 s (bands at 17 k-points) on 16 vCPUs (Intel Xeon).", "Together these used 8.5 vCPU-hours."]}}